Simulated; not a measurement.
{"formula": "Cr2O3", "space_group": "Pbcn", "property": "band gap", "method": {"name": "HSE06, without phonons or spin–orbit coupling", "program": "dft", "known_error": "In our tests on 44 magnetic insulators of 3d metals, HSE06 missed the measured gap, mostly an edge of absorption, by 0.7 eV on average, and was usually too wide."}, "notes": ["HSE06's band edges were sought on its k-mesh, at points where the ground state's bands lie at or near their edges, and where its own levels pointed to a narrower gap. So a place that symmetry doesn't fix is usually taken from those bands, and is only rough.", "Excitations within a partly filled d shell can absorb light far below this gap.", "Coordinates of k are in the reciprocal axes of the conventional cell.", "The remaining notes are on the crystal's structure and ground state.", "r²SCAN+U can choose the wrong magnetic order, or give one to a crystal that really has none."], "structure": {"cell": {"a": 7.188, "b": 5.031, "c": 5.207}, "sites": [["Cr", "8d", 0.1048, 0.2497, 0.0355], ["O", "4c", 0, 0.5524, 0.25], ["O", "8d", 0.152, 0.1083, 0.3952]], "relaxed_in": "r²SCAN+U (U = 1 eV on Cr)", "starting_structure": "a calculated one from the Alexandria database"}, "values": {"band_gap_eV": 4.5, "gap_type": "indirect", "valence_top_at": "zone-boundary point k = (0, 0.5, 0.5)", "conduction_bottom_at": "near k = (0, 0.46, 0.19)", "least_direct_gap_eV": 4.53, "least_direct_gap_at": "near k = (0, 0.48, 0.3)", "sizes_of_the_largest_moments_within_atomic_spheres_μB": {"Cr": 2.41}}, "measured": ["Measured on Cr2O3 (eskolaite, R-3c): band gap 3.5 eV.", "Measured on Cr2O3 (R-3c): band gap 3.3 eV (crystalline).", "Measured on Cr2O3 (corundum, R-3c): ordered moment 2.76 μB (for Cr).", "Measured on Cr2O3 (corundum, R-3c): ordered moment 2.8 μB (for Cr, neutron diffraction).", "Measured on Cr2O3 (corundum, R-3c): smallest direct gap 3.2 eV (film, 300 K, UV-Vis-IR absorption)."], "ground_state": {"method": "r²SCAN+U", "program": "dft", "energy_above_hull_meV_per_atom": 50, "band_gap_eV": 3.0, "magnetic_order": "antiferromagnetic"}, "notes_on_the_results": {"notes": ["The remaining notes are on the crystal's structure and ground state.", "The crystal lies 50 meV per atom above another structure of this formula, a measured one (COD 9015000) in space group R-3c."]}, "run_times": {"this_property": ["HSE06 single point with band energies (20 atoms, 36 k-points, bands at 9 k-points, spin-polarised): 57 s on 16 vCPUs (AMD EPYC)."]}}